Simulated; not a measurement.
{"formula": "NiPtF6", "space_group": "R-3", "property": "band gap", "method": {"name": "HSE06, without phonons or spin–orbit coupling, but for the values that name the coupling", "program": "dft", "known_error": "In our tests on 44 magnetic insulators of 3d metals, HSE06 missed the measured gap, mostly an edge of absorption, by 0.7 eV on average, and was usually too wide."}, "notes": ["Excitations within a partly filled d shell can absorb light far below this gap.", "That is with the moments along c, and is only an estimate, since a magnet's band edges may be other states in the two methods.", "Coordinates of k are in the reciprocal axes of the conventional cell.", "The remaining notes are on the crystal's structure and ground state.", "r²SCAN+U can choose the wrong magnetic order, or give one to a crystal that really has none."], "structure": {"cell": {"a": 4.923, "c": 13.672}, "sites": [["Ni", "3a", 0, 0, 0], ["Pt", "3b", 0, 0, 0.5], ["F", "18f", 0.0062, 0.3499, 0.2492]], "relaxed_in": "r²SCAN+U (U = 2.4 eV on Ni)", "starting_structure": "a measured one from the Crystallography Open Database"}, "values": {"band_gap_eV": 4.38, "gap_type": "direct", "valence_top_at": "zone-boundary point k = (0, 0.5, 1)", "conduction_bottom_at": "zone-boundary point k = (0, 0.5, 1)", "least_direct_gap_eV": 4.38, "band_gap_with_spin_orbit_eV": 4.19, "sizes_of_the_largest_moments_within_atomic_spheres_μB": {"Ni": 1.76}}, "ground_state": {"method": "r²SCAN+U", "program": "dft", "energy_above_hull_meV_per_atom": 0, "band_gap_eV": 2.78, "band_gap_with_spin_orbit_eV": 2.59, "magnetic_order": "ferromagnetic"}, "notes_on_the_results": {"notes": ["Both edges belong to the minority spin.", "The valence bands are as high at Γ, to within 0.01 eV.", "The gap with spin–orbit coupling is HSE06's, less the 0.19 eV that the coupling takes from the gap in r²SCAN+U on this structure."]}, "run_times": {"this_property": ["HSE06 single point with band energies (8 atoms, 81 k-points, bands at 1 k-point, spin-polarised): 37 s on 16 vCPUs (AMD EPYC)."]}}